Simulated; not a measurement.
{"formula": "C14H14Cl2FeN3O3", "space_group": "P-1", "property": "magnetic ground state among collinear orders", "method": {"name": "r²SCAN+rVV10", "program": "dft", "known_error": "On insulators without a U in our tests, it told rightly whether a magnet has a net moment or is an antiferromagnet in 124 of 135, missed measured ordered moments by 0.4 μB on average, and gave an order to 9 of 22 that really have none. Its competing phases and elements may have used any of our builds. Put on one zero, their energies agreed within 0.13 meV per atom in nine of ten, but about one magnetic run in fifty ended in another state."}, "notes": ["The moments are spins alone, and a site's is that within a sphere whose radius is about 0.4 of its atom's shortest bond.", "A label such as N1 counts that element's sites, in the structure's order.", "Without a U, the gap in r²SCAN+rVV10 of a compound with moments on an open d shell can be several times too narrow."], "caution": "Some of these results are doubtful; see the notes after them.", "values": {"magnetic_order": "antiferromagnetic", "kind_of_order_is_decided_in_this_method": true, "net_moment_μB_per_formula_unit": 0.0, "site_moments_μB": {"N1": [0.05, -0.05], "N2": [0.07, -0.07], "N3": [0.06, -0.06], "Fe": [3.89, -3.89], "O3": [0.03, -0.03], "Cl1": [0.16, -0.16], "Cl2": [0.14, -0.14]}, "list_of_orders": [{"order": "spins opposed in all of the Fe–Fe pairs at 6.29 Å, all at 7.24 Å, all at 7.34 Å and none at 8.14 Å", "energy_meV_per_magnetic_atom": -0.8}, {"order": "the ground state's order (spins opposed in all of the Fe–Fe pairs at 6.29 Å, all at 7.24 Å, all at 7.34 Å and all at 8.14 Å)", "energy_meV_per_magnetic_atom": -0.8}, {"order": "spins opposed in all of the Fe–Fe pairs at 6.29 Å, all at 7.24 Å, none at 7.34 Å and all at 8.14 Å", "energy_meV_per_magnetic_atom": -0.7}, {"order": "spins opposed in all of the Fe–Fe pairs at 6.29 Å, all at 7.24 Å, none at 7.34 Å and none at 8.14 Å", "energy_meV_per_magnetic_atom": -0.7}, {"order": "parallel spins", "energy_meV_per_magnetic_atom": 0}]}, "structure": {"cell": {"a": 8.387, "b": 8.515, "c": 11.897, "alpha": 99.31, "beta": 99.34, "gamma": 111.35}, "sites": [["N", "2i", 0.1191, 0.0298, 0.3085], ["N", "2i", 0.2647, 0.8401, 0.4004], ["N", "2i", 0.265, 0.6206, 0.2194], ["H", "2i", 0.0042, 0.0804, 0.1596], ["H", "2i", 0.0406, 0.6696, 0.7301], ["H", "2i", 0.0565, 0.4098, 0.4905], ["H", "2i", 0.1963, 0.2391, 0.5889], ["H", "2i", 0.1835, 0.5195, 0.0401], ["H", "2i", 0.3034, 0.0747, 0.9244], ["H", "2i", 0.3519, 0.1579, 0.8013], ["H", "2i", 0.3309, 0.3153, 0.0425], ["H", "2i", 0.3369, 0.8493, 0.7895], ["H", "2i", 0.4749, 0.0621, 0.0912], ["H", "2i", 0.5094, 0.0161, 0.3212], ["H", "2i", 0.4813, 0.7737, 0.0666], ["H", "2i", 0.5089, 0.5076, 0.4172], ["H", "2i", 0.5048, 0.3143, 0.2367], ["Fe", "2i", 0.161, 0.8133, 0.2225], ["C", "2i", 0.0184, 0.2583, 0.3168], ["C", "2i", 0.0432, 0.1197, 0.2546], ["C", "2i", 0.0733, 0.3029, 0.4384], ["C", "2i", 0.1525, 0.2097, 0.4942], ["C", "2i", 0.1739, 0.0742, 0.4259], ["C", "2i", 0.2612, 0.9707, 0.4807], ["C", "2i", 0.2572, 0.5132, 0.1217], ["C", "2i", 0.3415, 0.4002, 0.1241], ["C", "2i", 0.3438, 0.7321, 0.4301], ["C", "2i", 0.3514, 0.6165, 0.3237], ["C", "2i", 0.4047, 0.1163, 0.8756], ["C", "2i", 0.4367, 0.3998, 0.2309], ["C", "2i", 0.4401, 0.5084, 0.3325], ["C", "2i", 0.4544, 0.9665, 0.8351], ["O", "2i", 0.3223, 0.0125, 0.5877], ["O", "2i", 0.4021, 0.7227, 0.5289], ["O", "2i", 0.432, 0.9987, 0.2446], ["Cl", "2i", 0.1175, 0.3847, 0.788], ["Cl", "2i", 0.1189, 0.8335, 0.034]], "relaxed_in": "r²SCAN+rVV10", "starting_structure": "a measured one from the Crystallography Open Database"}, "ground_state": {"method": "r²SCAN+rVV10", "program": "dft", "energy_above_hull_meV_per_atom": 222}, "notes_on_the_results": {"notes": ["By their coarse meshes of k-points, the list's energies can be several meV off.", "The lowest orders that were compared lie within 1 meV per magnetic atom of each other, so in this method the crystal would order only below about 10 K, if at all, unless other pairs of spins couple more strongly.", "Spins are opposed in all of the Fe–Fe pairs at 6.29 Å and in all at 7.24 Å. The spins form alternating (001) layers, 5.1 to 6.3 Å apart. With its spins parallel, the net moment is 5.00 μB per formula unit, which counts the spin outside the spheres too.", "This is the lowest state found from 17 collinear starts. The list's distances and energies, per Fe, are from rougher runs with fewer k-points, on the structure relaxed from parallel spins. With the full k-points, and relaxed only where that promised a gain, this state lies 0.8 meV per Fe below parallel spins. Relaxing this order promised next to no gain, so its structure is the one to which the parallel start relaxed. The list leaves out further states, from −0.6 up."]}}